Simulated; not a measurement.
{"step": "CH3C(CH)CHC(CH3)CH2O* + O* → CH3C(C)CHC(CH3)CH2O* + OH*", "face": "Ru(0001)", "about": "Part of a network of reactions for the thermal atomic layer deposition of Ru on itself. The slab was cut from the crystal at rev-vdW-DF2's lattice (a = 2.711, c = 4.276 Å), and is 6.4 Å thick, with its lowest 50% of atoms held. In rev-vdW-DF2's tests of this slab with Cl, CO and an adatom, a finer k-mesh than the energies' moved an energy of adsorption by up to 0.01 eV (0.5%), a wider cell (where the site was the same) by 0.01 eV (0.6%), and more held layers by 0.07 eV (3.3%), where the percentages are of those energies' mean size.", "method": "Plane-wave PAW DFT in our DFT code. rev-vdW-DF2 made the structures and vibrations, from starts that learned potentials proposed, and r²SCAN+rVV10, optB88-vdW and RPBE are single points on those structures. optB88-vdW is close kin to rev-vdW-DF2, so their agreement shows little, and RPBE has no dispersion, so it binds large fragments too weakly. A star marks what is adsorbed. Each fragment is alone in its cell on a clean face, where a film that grows is crowded and rough. Energies are electronic, with no zero-point energy unless they say so. The slab is Ru64, with its lowest 32 atoms held, in a cell of 1.02 nm² by 25 Å, with a dipole correction. Its k-mesh is 2×2 shifted for structures and 3×3 shifted for energies, which are extrapolated from a Gaussian smearing of 0.2 eV. Each energy had a search for lower electronic states. rev-vdW-DF2's also tested for a magnet, and the other methods have spin only where it found one. Wavenumbers are with the slab held still, so by the reduced mass the stretch of a bond to one of its atoms is too low, by up to about half where that atom is much the lighter. Reactants and products are each at their lowest found, and apart, from runs that aren't among those timed here. Atoms count as bonded within 1.22 times the sum of their covalent radii plus 0.1 Å, and hollows of different stacking aren't told apart.", "search": "The learned potential PET-MAD began 18 scans and 40 guesses with the bonds half made, and refined the lowest, which it also tried at 24 other places. Another learned potential climbed from 32 copies of the lowest tops. DFT tried 1 of the lowest paths, and a lower one may exist. Moves between sites and conformers are taken to be faster than the step. One calculator jumped between all these structures, which is the likely cause of any warning on its trajectory's energy.", "known_errors": ["Against 15 barriers of small molecules on Ru, Rh, Ir and NiAl, derived from measurements (three are those of functionals that match molecular beams, one of them RPBE), the mean absolute error was 0.41 eV (46% of the mean size) in rev-vdW-DF2, 0.50 (55%) in r²SCAN+rVV10, 0.35 (39%) in optB88-vdW and 0.16 (18%) in RPBE. On average rev-vdW-DF2 put the 7 from the gas 0.56 eV (77%) too low, the 5 splittings on the surface 0.29 eV (31%) too low and the 3 recombinations 0.28 eV (22%) too high. In rev-vdW-DF2, 29 differences between them of over 0.2 eV (0.87 on average) were 58% off, and 86% had the right sign. So rev-vdW-DF2 missed our pass mark (0.2 eV and 25%, with differences under 50% off and 85% right in sign). RPBE met it. Trends between faces are barely tested. No measured case had a halogen, a precursor or a large ligand, or was on Mo or a silicide.", "A random 162 steps were searched again on PET-MAD alone, about three times as hard and from another seed. In rev-vdW-DF2 its top was over 0.1 eV lower (about 14% of a typical barrier) in 24, and that much higher in 11. Only 10 of the lower ones were converged saddles that lead to the products, and those were at most 0.5 eV lower.", "As a test of the program alone, VASP made r²SCAN+rVV10 single points on the same structures for 1099 steps of smaller fragments without spin. Its barriers differed from our DFT code's by a mean 0.004 eV (0.6% of their mean size), and by at most 0.03."], "outcome": "The top is a saddle that was converged on DFT's forces, with a negative curvature along its mode. DFT relaxations from its two sides gave the structures before and after it. Those could stop at 0.05 eV/Å, so either may be a shelf and no true minimum.", "top_above_the_reactants_eV": {"rev-vdW-DF2": 1.43, "r²SCAN+rVV10": 1.56, "optB88-vdW": 1.46, "RPBE": 1.42, "range": "0.14 eV, 10% of their mean size (0.13 eV without RPBE)"}, "reaction_energy_eV": {"rev-vdW-DF2": 0.34, "r²SCAN+rVV10": 0.37, "optB88-vdW": 0.34, "RPBE": 0.29, "range": "0.08 eV, 24% of their mean size (0.03 eV without RPBE)", "signs": "agree"}, "rates": {"about": "By transition-state theory, at kT/h over the highest in free energy of the top and the two sides, with no tunnelling, diffusion or count of equivalent paths. Where two fragments meet, a constant is per site, and is to be multiplied by both coverages. The adsorbate's atoms vibrate harmonically on a rigid slab, with imaginary modes and those under 50 cm⁻¹ raised to that, which understates the entropy of what is loosely bound.", "°C": [200, 300, 400], "forward": {"rev-vdW-DF2_zero_point_change_to_the_top_eV": -0.13, "rev-vdW-DF2_prefactor_over_the_top_at_300_°C_per_s": "1.3e+13", "log10_rate_constant_per_s": {"rev-vdW-DF2": [-0.8, 1.7, 3.5], "r²SCAN+rVV10": [-2.2, 0.6, 2.5], "optB88-vdW": [-1.2, 1.4, 3.2], "RPBE": [-0.7, 1.8, 3.6], "range": [1.5, 1.2, 1.1], "range_without_RPBE": [1.4, 1.1, 1.0]}}, "backward": {"rev-vdW-DF2_zero_point_change_to_the_top_eV": -0.14, "rev-vdW-DF2_prefactor_over_the_top_at_300_°C_per_s": "4.0e+12", "log10_rate_constant_per_s": {"rev-vdW-DF2": [2.5, 4.2, 5.5], "r²SCAN+rVV10": [1.4, 3.4, 4.8], "optB88-vdW": [2.1, 3.9, 5.2], "RPBE": [2.0, 3.9, 5.2], "range": [1.1, 0.8, 0.7], "range_without_RPBE": [1.1, 0.8, 0.7]}}}, "in_rev-vdW-DF2": {"apart": {"CH3C(CH)CHC(CH3)CH2O*": "C to 3 Ru; H to 1 Ru; C to 1 Ru (×3); O to 2 Ru", "O*": "O to 3 Ru", "CH3C(C)CHC(CH3)CH2O*": "C to 3 Ru; C to 1 Ru (×3); O to 2 Ru", "OH*": "O to 3 Ru"}, "along_the_path": {"before": {"eV_against_the_top_on_the_structures_mesh": -1.11, "parting_C1–H2_Å": 1.12, "forming_H2–O19_Å": 2.33, "bonded": "C to 3 Ru; C to 1 Ru (×3); O to 2 Ru; O to 3 Ru"}, "top": {"eV_against_the_top_on_the_structures_mesh": 0.0, "parting_C1–H2_Å": 1.49, "forming_H2–O19_Å": 1.29, "bonded": "C to 3 Ru; H to 1 Ru; C to 1 Ru (×3); O to 2 Ru; O to 3 Ru"}, "after": {"eV_against_the_top_on_the_structures_mesh": -0.94, "parting_C1–H2_Å": 4.14, "forming_H2–O19_Å": 0.97, "bonded": "C to 3 Ru; C to 1 Ru (×3); O to 2 Ru; O to 3 Ru"}}, "at_the_top": {"bonds_to_the_slab_Å": {"C1–Ru(s)": [2.03, 2.1, 2.13], "H2–Ru(s)": [1.93], "C3–Ru(s)": [2.17], "C8–Ru(s)": [2.43], "C10–Ru(s)": [2.2], "O18–Ru(s)": [2.1, 2.1], "O19–Ru(s)": [2.05, 2.17, 2.18]}, "own_bonds_Å": {"C1–C3": 1.44, "C3–C4": 1.51, "C3–C8": 1.47, "C8–C10": 1.44, "C10–C11": 1.52, "C10–C15": 1.53, "C15–O18": 1.43}, "bader_charge_e": -1.74, "bader_charges_e": {"C1": -0.56, "C3": -0.07, "C4": 0.03, "C8": -0.12, "C10": -0.09, "C11": 0.02, "C15": 0.49, "O18": -0.98, "O19": -0.93}, "work_function_eV": {"clean": 5.3, "with_it": 4.29}, "d_band_centre_of_the_bonded_atoms_when_clean_eV": -1.46, "largest_move_of_a_slab_atom_Å": 0.16, "wavenumbers_cm-1": "1601i 88 119 137 180 185 216 243 267 273 285 286 318 334 388 402 429 434 475 481 531 566 638 794 825 872 883 933 946 957 997 1005 1012 1103 1171 1219 1246 1278 1315 1344 1349 1373 1390 1405 1414 1422 1426 1429 2873 2886 2908 2934 2940 2950 2959 2969 2996", "structure_Å": "C1 0.00 0.00 1.38; H2 -1.43 -0.08 1.78; C3 1.11 -0.50 2.15; C4 0.96 -1.64 3.13; H5 1.87 -2.25 3.17; H6 0.78 -1.24 4.15; H7 0.12 -2.29 2.86; C8 2.37 0.25 2.15; H9 3.23 -0.36 2.46; C10 2.54 1.67 2.29; C11 3.82 2.10 2.99; H12 4.68 1.49 2.68; H13 4.06 3.16 2.77; H14 3.71 2.01 4.09; C15 1.33 2.49 2.74; H16 1.68 3.40 3.26; H17 0.71 1.90 3.44; O18 0.47 2.93 1.69; O19 -2.68 0.06 1.46; Ru(s) 0.03 1.59 0.12; Ru(s) 1.39 -0.89 0.03; Ru(s) -1.35 -0.92 0.05; Ru(s) 2.77 1.49 0.11; Ru(s) 1.35 3.82 0.00; Ru(s) -4.05 -0.86 0.06; Ru(s) -2.73 1.54 0.06"}}, "run_times": ["a search for a fragment's poses with the learned potential PET-MAD (82 atoms): 462 s on 16 vCPUs (AMD EPYC).", "a search for a step's saddles with the learned potential PET-MAD (83 atoms): 1,162 s on 16 vCPUs (AMD EPYC).", "rev-vdW-DF2 search for a saddle and its ends in our DFT code, with the learned potential PET-MAD choosing the steps (83 atoms): 488 s on 16 vCPUs (AMD EPYC).", "rev-vdW-DF2 relaxation of a slab in our DFT code (64 atoms): 29 s on 16 vCPUs (AMD EPYC).", "rev-vdW-DF2 single point on a slab in our DFT code, with a search for lower electronic states, 3 runs (64 to 83 atoms): 18 to 319 s each on 16 vCPUs (AMD EPYC).", "r²SCAN+rVV10 single point on a slab in our DFT code, with a search for lower electronic states, 2 runs (64 to 83 atoms): 115 to 138 s each on 16 vCPUs (AMD EPYC).", "optB88-vdW single point on a slab in our DFT code, with a search for lower electronic states, 2 runs (64 to 83 atoms): 35 to 54 s each on 16 vCPUs (AMD EPYC).", "RPBE single point on a slab in our DFT code, with a search for lower electronic states, 2 runs (64 to 83 atoms): 31 to 36 s each on 16 vCPUs (AMD EPYC).", "searches for saddles and their ends with a learned potential, and not DFT (83 atoms): 16 s on one shared H100.", "rev-vdW-DF2 force constants of an adsorbate by finite differences in our DFT code, 4 runs (83 atoms): 309 to 509 s each on 16 vCPUs (AMD EPYC)."]}